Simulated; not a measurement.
{"formula": "CuCd2(AsO4)2", "space_group": "P-1", "property": "relaxed structure and formation energy", "method": {"name": "r²SCAN+U (U = 3 eV on Cu)", "program": "dft", "known_error": "On oxides, oxysalts and halides of mono- and divalent Cu in our tests, each left out of the fit of its elements' energies, it missed measured formation enthalpies by 0.02 eV per atom on average. Its competing phases and elements may have used any of our builds. Put on one zero, their energies agreed within 0.13 meV per atom in nine of ten, but about one magnetic run in fifty ended in another state."}, "notes": ["The hull is built from a list of measured and predicted phases of these elements, in the same method. Most of those were relaxed by a learned potential and then loosely by DFT, which in a few left the potential's cell as it was.", "The energies of the metals with a U, and of O₂, F₂ and Cl₂, each have a shift that is fitted to measured formation enthalpies.", "A label such as O1 counts that element's sites, in the structure's order.", "Our list of phases has no other structure of this formula, so none was compared.", "Its gap is called direct or indirect in the zone of the magnetic cell, which is twice as large as the crystal's primitive cell and folds its bands.", "In our tests on ten oxides and oxychlorides of divalent Cu, the gap in r²SCAN with a U missed measured ones by 0.4 eV on average, and was from 1.0 too narrow to 0.4 too wide.", "r²SCAN+U can choose the wrong magnetic order, or give one to a crystal that really has none."], "caution": "Some of these results are doubtful; see the notes after them.", "structure": {"cell": {"a": 4.938, "b": 5.743, "c": 6.988, "alpha": 72.07, "beta": 85.4, "gamma": 70.03}, "sites": [["Cu", "1a", 0, 0, 0], ["Cd", "2i", 0.2826, 0.2693, 0.3133], ["As", "2i", 0.378, 0.3202, 0.7857], ["O", "2i", 0.1976, 0.6311, 0.6655], ["O", "2i", 0.2292, 0.2089, 0.0092], ["O", "2i", 0.2876, 0.6837, 0.1636], ["O", "2i", 0.3804, 0.1257, 0.6463]], "relaxed_in": "r²SCAN+U (U = 3 eV on Cu)", "before_relaxation": {"source": "a calculated one from the Open Quantum Materials Database", "space_group": "P-1", "cell": {"a": 4.858, "b": 5.735, "c": 6.93, "alpha": 72.5, "beta": 83.61, "gamma": 70.2}, "sites": [["Cu", "1a", 0, 0, 0], ["Cd", "2i", 0.2831, 0.2712, 0.3227], ["As", "2i", 0.3783, 0.3173, 0.7887], ["O", "2i", 0.2109, 0.6307, 0.6583], ["O", "2i", 0.2207, 0.2123, 0.0211], ["O", "2i", 0.2762, 0.6874, 0.1649], ["O", "2i", 0.3627, 0.1138, 0.6551]]}}, "values": {"formation_energy_eV_per_atom": -1.422, "energy_above_hull_meV_per_atom": 0, "band_gap_eV": 2.48, "gap_is_direct": false, "least_direct_gap_eV": 2.49, "density_g_per_cm3": 5.31, "volume_Å3_per_atom": 13.63, "magnetic_order": "antiferromagnetic", "kind_of_order_is_decided_in_this_method": true, "net_moment_μB_per_formula_unit": 0.0, "dimensions_of_bonding": 3, "is_polar": false, "nearest_neighbours_Å": {"As–O": 1.67, "Cu–O": 1.93, "Cd–O": 2.25}, "neighbours": {"Cu": "4 O (2 at 1.93 and 2 at 1.96 Å) [CuO₄ square]", "Cd": "6 O (5 at 2.25 to 2.30 and 1 at 2.84 Å)", "As": "4 O (1 at 1.67, 1 at 1.69 and 2 at 1.71 Å) [AsO₄ tetrahedron, angles 105 to 114°]", "O1": "1 As at 1.67 Å and 2 Cd at 2.25 and 2.84 Å", "O2 and O3": "1 As at 1.71 Å, 1 Cu at 1.93 to 1.96 Å (As–O–Cu 114 to 121°) and 1 Cd at 2.29 to 2.30 Å", "O4": "1 As at 1.69 Å and 2 Cd at 2.25 and 2.26 Å"}, "shortest_distances_of_other_pairs_Å": {"Cd–Cd": 3.52, "Cu–Cd": 3.63}, "lowest_mixture_of_other_formulas": [{"formula": "Cd2As2O7", "space_group": "P-1", "share_of_atoms": 0.846, "formation_energy_eV_per_atom": -1.521, "structure_is_by_analogy": true}, {"formula": "CuO", "space_group": "C2/c", "share_of_atoms": 0.154, "formation_energy_eV_per_atom": -0.813, "structure_is_from": "the Materials Project"}], "energy_above_that_mixture_meV_per_atom": -10}, "notes_on_the_results": {"notes": ["DFT reaches this structure both by itself and after a learned potential has taken the relaxation's first steps. No distortion of lower symmetry was looked for, except any that an order of spins or orbitals brings, so the crystal may be unstable against one.", "Through its 4 O, Cu shares corners with 4 Cd and 4 As. Through its 6 O, Cd shares edges with 1 Cd and 1 As, and corners with 2 Cu, 2 Cd (Cd–O–Cd 152°) and 4 As. Through its 4 O, As shares an edge with 1 Cd, and corners with 2 Cu and 4 Cd.", "The formation energy is relative to Cu's fitted energy, hcp Cd, black As (not its usual form) and O₂'s fitted energy.", "The Cd₂As₂O₇ in the mixture lies 7 meV per atom below a measured form, which is in space group C2/m (COD 2200093).", "Occupations of the d shells' natural orbitals, out of 1 for each spin, with U = 3 eV on Cu: Cu, majority 1.00 × 2, 0.99 × 2, 0.98 and minority 1.00 × 2, 0.99, 0.98, 0.32.", "The electrons with a U may settle in several states, and this is the lowest that a search found in this cell."]}, "run_times": {"relaxation_and_ground_state": ["The learned potential PET-MAD, first guess at the structure, which DFT may not use (13 atoms): 11 s on 4 vCPUs (AMD EPYC).", "r²SCAN+U single point, 9 runs (13 atoms): from 16 s (40 k-points, light settings) to 47 s (60 k-points, spin-polarised) on 4 vCPUs (Intel Xeon), summing to 5.0 min.", "r²SCAN+U single point, 11 runs (spin-polarised): from 7 s (26 atoms, 20 k-points, light settings) to 48 s (13 atoms, 240 k-points) on 16 vCPUs (Intel Xeon), summing to 2.9 min.", "r²SCAN+U search for the lowest filling of the orbitals, 3 runs (spin-polarised, light settings): from 22 s (13 atoms, 18 k-points) to 39 s (26 atoms, 12 k-points) on 4 vCPUs (Intel Xeon), summing to 84 s.", "r²SCAN+U relaxation, 2 runs (13 atoms, spin-polarised): 15 s (40 k-points, 7 steps) and 21 s (60 k-points, 6 steps) on 16 vCPUs (Intel Xeon).", "r²SCAN+U single point with band energies, 2 runs (26 atoms, 120 k-points, spin-polarised): 40 s (bands at 54 k-points) and 75 s (bands at 115 k-points) on 16 vCPUs (Intel Xeon).", "Together these used 1.9 vCPU-hours."]}}